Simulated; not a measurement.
{"formula": "LiTl3Mn2Br9", "space_group": "P-3m1", "property": "relaxed structure and formation energy", "method": {"name": "r²SCAN+U+rVV10 (U = 1.7 eV on Mn)", "program": "our DFT code", "known_error": "On oxides and halides with a U in our tests, it missed measured formation enthalpies by 0.03 eV per atom and volumes by 2% on average. Its competing phases and elements may have used any of our builds. Put on one zero, their energies agreed within 0.13 meV per atom in nine of ten, but about one magnetic run in fifty ended in another state."}, "notes": ["A learned potential took the relaxation's first steps, and DFT finished it. No distortion of lower symmetry was looked for, except any that an order of spins or orbitals brings, so the crystal may be unstable against one.", "The values with spin–orbit coupling rest on a further run, with no atom moved and the spins started along c. All the others leave it out. In our tests on six compounds, our DFT code and VASP differed by 0.01 eV per atom on average in the coupling's effect on the formation energy.", "The hull is built from a list of measured and predicted phases of these elements, in the same method. Most of those were relaxed by a learned potential and then loosely by DFT, which in a few left the potential's cell as it was.", "The energies of the metals with a U, and of O₂, F₂ and Cl₂, each have a shift that is fitted to measured formation enthalpies.", "The states at the Fermi level are averaged over about 0.1 eV.", "A label such as Tl1 counts that element's sites, in the structure's order.", "The formation energy is relative to bcc Li, hcp Tl, Mn's fitted energy and solid Br₂.", "Our list of phases has no other structure of this formula, so none was compared.", "r²SCAN+U+rVV10 can choose the wrong magnetic order, or give one to a crystal that really has none."], "caution": "Some of these results are doubtful; see the notes after them.", "values": {"formation_energy_eV_per_atom": -1.085, "energy_above_hull_meV_per_atom": 62, "band_gap_eV": 0.0, "states_at_fermi_level_per_eV_per_atom": 0.12, "unenhanced_sommerfeld_coefficient_mJ_per_K2_per_mol_of_atoms": 0.28, "density_g_per_cm3": 5.69, "volume_Å3_per_atom": 28.18, "magnetic_order": "ferromagnetic", "kind_of_order_is_decided_in_this_method": true, "net_moment_μB_per_formula_unit": 9.0, "formation_energy_with_spin_orbit_eV_per_atom": -1.044, "band_gap_with_spin_orbit_eV": 0.0, "states_at_fermi_level_with_spin_orbit_per_eV_per_atom": 0.12, "dimensions_of_bonding": 3, "is_polar": false, "nearest_neighbours_Å": {"Mn–Br": 2.55, "Li–Br": 2.63, "Tl–Br": 3.55}, "neighbours": {"Li": "6 Br at 2.63 Å [LiBr₆ octahedron]", "Tl1": "12 Br (6 at 3.66 and 6 at 3.67 Å) [TlBr₁₂ cuboctahedron]", "Tl2": "12 Br (3 at 3.55, 6 at 3.68 and 3 at 3.85 Å) [TlBr₁₂ cuboctahedron]", "Mn": "6 Br (3 at 2.55 and 3 at 2.63 Å) [MnBr₆ octahedron]", "Br1": "2 Mn at 2.63 Å (180° apart) and 4 Tl (2 at 3.67 and 2 at 3.85 Å)", "Br2": "1 Mn at 2.55 Å, 1 Li at 2.63 Å and 4 Tl (1 at 3.55, 1 at 3.66 and 2 at 3.68 Å)"}, "lowest_mixture_of_other_formulas": [{"formula": "TlMnBr3", "space_group": "Pnma", "share_of_atoms": 0.667, "formation_energy_eV_per_atom": -1.159, "structure_is_by_analogy": true}, {"formula": "LiBr", "space_group": "Fm-3m", "share_of_atoms": 0.133, "formation_energy_eV_per_atom": -1.736, "structure_is_from": "the Materials Project"}, {"formula": "Tl2Br3", "space_group": "C2/c", "share_of_atoms": 0.111, "formation_energy_eV_per_atom": -0.826, "structure_is_from": "the Materials Project"}, {"formula": "TlBr3", "space_group": "C2/m", "share_of_atoms": 0.089, "formation_energy_eV_per_atom": -0.577, "structure_is_by_analogy": true}], "energy_above_that_mixture_meV_per_atom": 62}, "structure": {"cell": {"a": 7.348, "c": 9.04}, "sites": [["Li", "1a", 0, 0, 0], ["Tl", "1b", 0, 0, 0.5], ["Tl", "2d", "1/3", "2/3", 0.1441], ["Mn", "2d", "1/3", "2/3", 0.6727], ["Br", "3f", 0.5, 0, 0.5], ["Br", "6i", 0.1671, 0.8329, 0.8294]], "relaxed_in": "r²SCAN+U+rVV10 (U = 1.7 eV on Mn)", "before_relaxation": {"source": "a calculated one from the Alexandria database", "space_group": "P-3m1", "cell": {"a": 7.444, "c": 9.166}, "sites": [["Li", "1a", 0, 0, 0], ["Tl", "1b", 0, 0, 0.5], ["Tl", "2d", "1/3", "2/3", 0.1424], ["Mn", "2d", "1/3", "2/3", 0.6712], ["Br", "3f", 0.5, 0, 0.5], ["Br", "6i", 0.1693, 0.8307, 0.8263]]}}, "notes_on_the_results": {"notes": ["Through its 6 Br, Li shares faces with 8 Tl, and corners with 6 Mn. Through its 12 Br, Tl1 shares faces with 2 Li, 6 Tl and 6 Mn, and corners with 12 Tl. Through its 12 Br, Tl2 shares faces with 3 Li, 6 Tl and 5 Mn, and corners with 12 Tl. Through its 6 Br, Mn shares faces with 8 Tl, and corners with 3 Li and 3 Mn (Mn–Br–Mn 180°).", "Occupations of the d shells' natural orbitals, out of 1 for each spin, with U = 1.7 eV on Mn: Mn, majority 1.00 × 3, 0.93 × 2 and minority 0.13 × 2, 0.04 × 3.", "The electrons with a U may settle in several states, and this is the lowest that a search found in this cell.", "Its Fermi level lies about 0.3 eV below a gap of about 2.8 eV, with 1 hole between them for every 15 atoms.", "The crystal comes out as a metal with its U, which suits insulators: a U favours moments, and an order of charges or orbitals that would open a gap can be missed."]}, "run_times": {"relaxation_and_ground_state": ["The learned potential PET-OMat, first guess at the structure, which DFT may not use (15 atoms): 7 s on 4 vCPUs (AMD EPYC).", "Our DFT code, r²SCAN+U+rVV10 single point, 4 runs (15 atoms, 18 k-points, spin-polarised): from 15 s to 24 s (light settings) on 4 vCPUs (Intel Xeon), summing to 82 s.", "Our DFT code, r²SCAN+U+rVV10 single point, 9 runs (spin-polarised, light settings): from 7 s (15 atoms, 4×4×4 k-mesh) to 44 s (60 atoms, 16 k-points) on 16 vCPUs (Intel Xeon), summing to 2.7 min.", "Our DFT code, r²SCAN+U+rVV10 search for the lowest filling of the orbitals, 2 runs (15 atoms, 9 k-points, spin-polarised, light settings): 16 to 31 s each on 4 vCPUs (Intel Xeon).", "Our DFT code, r²SCAN+U+rVV10 relaxation, 3 runs (spin-polarised): from 23 s (15 atoms, 288 k-points, 2 steps) to 34 s (30 atoms, 144 k-points, 4 steps) on 16 vCPUs, summing to 91 s.", "Our DFT code, r²SCAN+U+rVV10 single point with band energies, 3 runs (15 atoms, 288 k-points, spin-polarised): from 14 s (bands at 44 k-points) to 46 s (bands at 11 k-points) on 16 vCPUs, summing to 90 s.", "Our DFT code, r²SCAN+U+rVV10 single point with density of states (15 atoms, 4×4×4 k-mesh, 8×8×8 k-mesh for the density of states, spin-polarised): 31 s on 16 vCPUs (Intel Xeon).", "Our DFT code, r²SCAN+U+rVV10+SOC single point with density of states (15 atoms, 4×4×4 k-mesh, 8×8×8 k-mesh for the density of states): 44 s on 16 vCPUs (Intel Xeon).", "Together these used 2.0 vCPU-hours."]}}